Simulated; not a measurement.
{"formula": "C11H9BrO4", "space_group": "P2_1", "property": "spin–orbit splittings at the band edges", "method": {"name": "r²SCAN with spin–orbit coupling", "program": "dft", "known_error": "In our tests on 11 semiconductors with no atom heavier than tellurium, r²SCAN's split-off energies were typically 5% under the measured ones (in Carrier and Wei, arXiv:cond-mat/0403409), while its gaps are usually too narrow, and its spin splittings have had only one test against measurement (Sakano et al., arXiv:1205.3005)."}, "notes": ["The bands, and so the gap, were made self-consistent with spin–orbit coupling, with no atom moved.", "Coordinates of k are in the reciprocal axes of the conventional cell.", "The remaining notes are on the crystal's structure and ground state.", "In a crystal of molecules, the gap in r²SCAN+rVV10 was typically 35 to 45% narrower than by G₀W₀ in our tests."], "structure": {"cell": {"a": 3.79, "b": 11.102, "c": 11.752, "beta": 95.9}, "sites": [["C", "2a", 0.0257, 0, 0.3398], ["C", "2a", 0.066, 0.5988, 0.5989], ["C", "2a", 0.0713, 0.1035, 0.5154], ["C", "2a", 0.1116, 0.8661, 0.2033], ["C", "2a", 0.2385, 0.9086, 0.3901], ["C", "2a", 0.284, 0.0115, 0.5686], ["C", "2a", 0.3256, 0.5138, 0.1119], ["C", "2a", 0.3855, 0.6727, 0.9837], ["C", "2a", 0.3672, 0.9095, 0.5033], ["C", "2a", 0.4084, 0.469, 0.2296], ["C", "2a", 0.404, 0.033, 0.6873], ["H", "2a", 0.0064, 0.1799, 0.5667], ["H", "2a", 0.0802, 0.2991, 0.832], ["H", "2a", 0.102, 0.6812, 0.959], ["H", "2a", 0.2403, 0.6682, 0.6371], ["H", "2a", 0.3072, 0.8872, 0.1441], ["H", "2a", 0.3255, 0.1207, 0.717], ["H", "2a", 0.5122, 0.7607, 0.9855], ["H", "2a", 0.4644, 0.3377, 0.4607], ["H", "2a", 0.5003, 0.6126, 0.9241], ["O", "2a", 0.0717, 0.4748, 0.7717], ["O", "2a", 0.1646, 0.4574, 0.0345], ["O", "2a", 0.2878, 0.8225, 0.3097], ["O", "2a", 0.4494, 0.6261, 0.0985], ["Br", "2a", 0.2318, 0.3123, 0.2495]], "relaxed_in": "r²SCAN+rVV10", "starting_structure": "a measured one from the Crystallography Open Database"}, "values": {"r²SCAN_gap_without_the_coupling_eV": 2.25, "r²SCAN_gap_with_the_coupling_eV": 2.25, "valence_top_at": "zone-boundary point k = (0, 0, 0.5)", "conduction_bottom_at": "Γ", "valence_spin_splitting_meV": 0, "valence_spin_splitting_coefficient_α_eV_Å": "under 0.05", "conduction_spin_splitting_meV": 0, "conduction_spin_splitting_coefficient_α_eV_Å": "under 0.05"}, "ground_state": {"method": "r²SCAN+rVV10", "program": "dft", "energy_above_hull_meV_per_atom": 308, "magnetic_order": "none"}, "notes_on_the_results": {"notes": ["Without the coupling, neither edge is a threefold level that lies clear of the other bands, so no split-off energy is given.", "Spins at the valence edge: the band's two branches lie within 1 meV of each other. Near the zone-boundary point k = (0, 0, 0.5) they have no splitting that is linear in k, or one with a coefficient under 0.05 eV Å. The fit gives about 0.005, which is too small to be resolved here.", "Spins at the conduction edge: the band's two branches lie within 1 meV of each other. Near Γ they have no splitting that is linear in k, or one with a coefficient under 0.05 eV Å.", "The remaining notes are on the crystal's structure and ground state.", "Its volume ends 8% smaller than in the measured structure from which it began. The calculation leaves out thermal and zero-point expansion."]}, "run_times": {"this_property": ["r²SCAN single point, 2 runs (50 atoms): 11 s (24 k-points) and 23 s (90 k-points) on 16 vCPUs (AMD EPYC).", "r²SCAN single point with band energies, 3 runs (50 atoms, 24 k-points): from 12 s (bands at 8 k-points) to 39 s (bands at 73 k-points) on 16 vCPUs (AMD EPYC), summing to 71 s.", "r²SCAN+SOC single point with band energies (50 atoms, 24 k-points, with a search for the band edges over many further k-points): 96 s on 16 vCPUs (AMD EPYC).", "Together these used 54 vCPU-minutes."]}}